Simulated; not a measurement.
{"formula": "Ti8AlBi2", "space_group": "C2/m", "property": "altermagnetism and spin splitting", "method": {"name": "r²SCAN", "program": "dft", "known_error": "Its classing of a given order agreed with a second analysis for all 137 antiferromagnets in our tests, so it is as sure as the calculated order and structure."}, "notes": ["The values leave out spin–orbit coupling.", "The remaining notes are on the crystal's structure and ground state.", "r²SCAN can give a metal moments that are too large, or that the real one lacks, and can choose the wrong order."], "caution": "The crystal's structure or ground state is in some doubt; see the notes after the results.", "structure": {"cell": {"a": 15.979, "b": 3.872, "c": 7.096, "beta": 110.24}, "sites": [["Ti", "4i", 0.0754, 0, 0.4433], ["Ti", "4i", 0.1709, 0, 0.9256], ["Ti", "4i", 0.3657, 0, 0.8025], ["Ti", "4i", 0.4593, 0, 0.2416], ["Al", "2a", 0, 0, 0], ["Bi", "4i", 0.2915, 0, 0.3384]], "relaxed_in": "r²SCAN", "starting_structure": "a calculated one from the Alexandria database"}, "values": {"is_altermagnet": false, "largest_spin_moment_within_a_sphere_μB": 0.82}, "ground_state": {"method": "r²SCAN", "program": "dft", "energy_above_hull_meV_per_atom": 48, "magnetic_order": "antiferromagnetic"}, "notes_on_the_results": {"notes": ["In the calculated order, spins are opposed in half of the Ti2–Ti4 pairs at 2.79 Å and in all of the Ti3–Ti4 pairs at 2.92 Å. An element's sites are numbered as they come in the structure. The real crystal's pattern can be another.", "It isn't an altermagnet, since a translation takes one spin's atoms to the other's, which makes the two spins' bands the same at every k-point. None of the orders that were searched is one.", "The remaining notes are on the crystal's structure and ground state.", "In its magnetic order, a distortion strains the crystal by up to 0.3% and shifts atoms by up to 0.02 Å, which is averaged out in the structure that is given."]}}